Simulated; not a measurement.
{"formula": "Ca2CoRu3B4", "space_group": "P-4m2", "property": "Bader charges", "method": {"name": "r²SCAN, with Bader's analysis of the density", "program": "our DFT code", "known_error": "In our tests on over 100 crystals, our DFT code's and VASP's mean charges of an element differed by 0.01 e in the median, and by about 0.3 e at most, in perchlorates, where our DFT code's match a calculation with all the electrons."}, "notes": ["Sites are numbered by element in the order of the structure's list, and are given only where an element's atoms differ by 0.05 e or more.", "A Bader charge is not an oxidation state: in a salt it's usually smaller, and in an alloy it also counts how the atoms share the space.", "Our own script averages the atoms' charges, and gives any maximum of the density on a bond between two like atoms of a non-metal or metalloid to those atoms.", "Electrons between the atoms, as in an electride, count as an atom's unless the density has a maximum there.", "The remaining notes are on the crystal's structure and ground state.", "r²SCAN puts the magnetic metals Cr, Fe and Co too low in energy beside many of their compounds, so one that has been made can seem unstable, most of all where that element is among its competing phases."], "structure": {"cell": {"a": 3.892, "c": 9.791}, "sites": [["Ca", "2g", 0, 0.5, 0.2453], ["Co", "1a", 0, 0, 0], ["Ru", "1b", 0.5, 0.5, 0], ["Ru", "1c", 0.5, 0.5, 0.5], ["Ru", "1d", 0, 0, 0.5], ["B", "2g", 0, 0.5, 0.5699], ["B", "2g", 0, 0.5, 0.936]], "relaxed_in": "r²SCAN", "starting_structure": "a calculated one, made by putting other elements into a structure from the Materials Project or the Crystallography Open Database and relaxing it with the learned potential PET-OMat"}, "values": {"mean_charges_e": {"Ca": 1.45, "Co": -0.1, "Ru": -0.47, "B": -0.35}, "charges_of_unlike_sites_e": {"Ru1": -0.55, "Ru2": -0.42, "Ru3": -0.43, "B1": -0.28, "B2": -0.41}, "mean_basin_volumes_Å3": {"Ca": 13.9, "Co": 14.1, "Ru": 19.0, "B": 12.3}}, "ground_state": {"method": "r²SCAN", "program": "our DFT code", "energy_above_hull_meV_per_atom": 27, "magnetic_order": "none"}, "run_times": {"this_property": ["Our DFT code, r²SCAN single point with Bader charges (10 atoms, 588 k-points): 47 s on 4 vCPUs (AMD EPYC)."]}}